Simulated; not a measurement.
{"formula": "MgAl2Te3Se", "space_group": "P1", "property": "Pockels effect", "method": {"name": "r²SCAN perturbation theory for χ⁽²⁾, the Raman tensors and the Born charges, and r²SCAN+rVV10 finite displacements for the vibrations at Γ, in a clamped cell at 0 K and at low optical frequency", "program": "The DFT code, with our own scripts for combining those by Veithen, Gonze and Ghosez's formula", "known_error": "In our tests on ten bulk crystals with gaps over 1.5 eV in r²SCAN, a main entry was typically 16% from the measured one and 0.6 to 1.3 times it, but three or four times off against films of AlN and GaN, and other entries were rougher."}, "notes": ["r is in Voigt's notation, with x along a, y along b and z normal to both. Symmetry gives the entries that aren't listed, and all change sign in the inverted crystal.", "Each largest value is over all polarisations of the light and directions of the field. The field's sense, which isn't given, is the one that makes r positive, and its parts' signs follow that.", "A field E changes the refractive index n by −n³rE/2.", "The electrons' and the ions' parts are given for the six largest entries only.", "The values leave out spin–orbit coupling.", "The remaining notes are on the crystal's structure and ground state.", "The gap in r²SCAN+rVV10 is typically 20 to 30% too narrow, by our tests.", "With spin–orbit coupling a gap in r²SCAN+rVV10 is usually too narrow, so it needn't be nearer the real one than the gap without."], "structure": {"cell": {"a": 6.065, "b": 6.126, "c": 7.12, "alpha": 115.15, "beta": 113.92, "gamma": 90.99}, "sites": [["Mg", "1a", 0, 0, 0], ["Al", "1a", 0.5259, 0.5261, 0.0039], ["Al", "1a", 0.7603, 0.286, 0.5198], ["Te", "1a", 0.1463, 0.1438, 0.7357], ["Te", "1a", 0.4037, 0.8854, 0.2825], ["Te", "1a", 0.9043, 0.4293, 0.2813], ["Se", "1a", 0.6249, 0.6222, 0.7473]], "relaxed_in": "r²SCAN+rVV10", "starting_structure": "a calculated one from the Open Quantum Materials Database"}, "values": {"largest_r_pm_per_V": 3.66, "largest_n3r_pm_per_V": 55.1, "largest_n3r_over_the_permittivity_along_the_field_pm_per_V": 6.65, "of_the_largest_r": {"light_polarised": "at θ = 53° from z and φ = 55° from x", "field": "at θ = 52° from z and φ = 49° from x", "electrons_part_pm_per_V": 3.43, "ions_part_pm_per_V": 0.23, "clamped_permittivity_along_the_field": 8.3, "vibrations_that_give_most": [{"frequency_cm-1": 63, "part_pm_per_V": 0.27, "kinetic_energy": "80% on Te"}, {"frequency_cm-1": 277, "part_pm_per_V": -0.25, "kinetic_energy": "77% on Al and 15% on Te"}, {"frequency_cm-1": 111, "part_pm_per_V": -0.23, "kinetic_energy": "59% on Se and 37% on Te"}]}, "r_pm_per_V": {"r41": 2.65, "r52": 2.62, "r63": 2.39, "r23": 0.7, "r51": -0.68, "r13": -0.61, "r43": 0.56, "r22": 0.53, "r32": 0.44, "r42": 0.43, "r53": 0.28, "r31": 0.27, "r11": 0.27, "r12": -0.17, "r21": 0.14, "r62": 0.13, "r33": 0.11, "r61": -0.08}, "electrons_parts_pm_per_V": {"r41": 2.4, "r52": 2.38, "r63": 2.47, "r23": 0.64, "r51": -0.63, "r13": -0.65}, "ions_parts_pm_per_V": {"r41": 0.25, "r52": 0.24, "r63": -0.08, "r23": 0.06, "r51": -0.05, "r13": 0.03}, "refractive_indices_for_light_polarised": {"at θ = 73° from z and φ = −82° from x": 2.434, "at θ = 89° from z and φ = 9° from x": 2.451, "at θ = 17° from z and φ = 102° from x": 2.487}}, "ground_state": {"method": "r²SCAN+rVV10", "program": "dft", "energy_above_hull_meV_per_atom": 10, "magnetic_order": "none"}, "notes_on_the_results": {"notes": ["The electrons' response keeps r²SCAN's own gap, which is about 2.6 eV on its k-mesh, though a mesh can miss the band edges. The cell is clamped, as above its acoustic resonances, so the part that a piezoelectric strain adds is left out.", "The product n³r is largest for about the same light and field as r.", "The ratio of n³r to the clamped permittivity along the field is largest for about the same light and field as r."]}, "run_times": {"this_property": ["r²SCAN DFPT Raman tensors and χ⁽²⁾ with their ground state (7 atoms, 4×4×4 k-mesh, 180-point k-mesh for the density and further k-points of its own for the field's response): 10 min on 16 vCPUs (Intel Xeon).", "r²SCAN+rVV10 finite-difference Γ-point phonons with their ground state (7 atoms, 96 k-points): 2.2 min on 16 vCPUs (AMD EPYC).", "r²SCAN DFPT permittivity and Born charges with their ground state (7 atoms, 96 k-points, further k-points of its own for the field's response): 24 s on 16 vCPUs (AMD EPYC).", "Together these used 3.4 vCPU-hours."]}}